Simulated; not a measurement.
{"formula": "UPu2S4", "space_group": "Pbam", "property": "Bader charges", "method": {"name": "r²SCAN, with Bader's analysis of the density", "program": "our DFT code", "known_error": "In our tests on over 100 crystals, our DFT code's and VASP's mean charges of an element differed by 0.01 e in the median, and by about 0.3 e at most, in perchlorates, where our DFT code's match a calculation with all the electrons."}, "notes": ["A Bader charge is not an oxidation state: in a salt it's usually smaller, and in an alloy it also counts how the atoms share the space.", "Our own script averages the atoms' charges, and gives any maximum of the density on a bond between two like atoms of a non-metal or metalloid to those atoms.", "Electrons between the atoms, as in an electride, count as an atom's unless the density has a maximum there.", "The values leave out spin–orbit coupling.", "The remaining notes are on the crystal's structure and ground state.", "A partly filled 5f shell has several states in r²SCAN, and a calculation can end in one that is up to 0.1 eV per atom above the lowest, with another gap and another ranking of the magnetic orders. In our tests, r²SCAN's volumes for metals with moments on uranium, plutonium or americium ran from 6% too small to 15% too large.", "The ground state's moments on uranium and plutonium are the spins alone, without the orbital moments that spin–orbit coupling brings. The real moments on uranium and plutonium, and their order, may be quite different, and in many such metals they vanish.", "r²SCAN can give a metal moments that are too large, or that the real one lacks, and can choose the wrong order."], "caution": "The crystal's structure or ground state is in some doubt; see the notes after the results.", "values": {"mean_charges_e": {"U": 1.96, "Pu": 1.63, "S": -1.31}, "mean_basin_volumes_Å3": {"U": 20.6, "Pu": 22.1, "S": 26.8}}, "structure": {"cell": {"a": 7.13, "b": 11.622, "c": 4.153}, "sites": [["U", "2a", 0, 0, 0], ["Pu", "4h", 0.0902, 0.3175, 0.5], ["S", "4g", 0.1392, 0.7801, 0], ["S", "4h", 0.2513, 0.0461, 0.5]], "relaxed_in": "r²SCAN", "starting_structure": "a calculated one from the Alexandria database"}, "ground_state": {"method": "r²SCAN", "program": "our DFT code", "energy_above_hull_meV_per_atom": 77, "magnetic_order": "antiferromagnetic"}, "notes_on_the_results": {"notes": ["The remaining notes are on the crystal's structure and ground state.", "In its magnetic order, a distortion shifts atoms by up to 0.04 Å, which is averaged out in the structure that is given.", "DFT can miss strong correlation in the 5f bands of uranium and plutonium, so the real states at the Fermi level may be quite different.", "Spin–orbit coupling takes the ground state's density of states at the Fermi level from 0.47 to 0.64 per eV per atom. So large a change may come from a sharp peak, and is then unreliable."]}, "run_times": {"this_property": ["Our DFT code, r²SCAN single point with Bader charges, with its SCF unconverged (56 atoms, 80 k-points, spin-polarised): 30 min on 16 vCPUs (Intel Xeon).", "Our DFT code, r²SCAN single point with Bader charges (56 atoms, 80 k-points, spin-polarised): 73 min on 32 vCPUs (Intel Xeon).", "Together these used 47 vCPU-hours."]}}